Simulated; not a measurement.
{"material": "amorphous Ti₆₉Al₂₅B₆", "nominal_atomic_percent": {"Al": 25.0, "B": 6.0, "Ti": 69.0}, "how_its_cells_were_made": "The learned potential PET-MAD-S 1.6 cooled 6 melts of about 100 atoms (starting temperature 2900 to 3100 K) at 79 to 250 K/ps, with its pressure corrected to DFT's, to 45% of their starting temperature, and then to 300 K in a few ps. VASP, in r²SCAN at one k-point, without spin, then relaxed each glass's atoms and volume at 0 K. So fast a quench leaves more disorder than a real glass has, and the composition may really crystallise or unmix.", "cells": 6, "density": {"method": "The volume that VASP's r²SCAN gave after the learned potential's quench.", "known_error": "Against 31 measured amorphous metals it was 3% high on average, and its root-mean-square error in a change was 9%.", "g_per_cm3": 4.13}, "resistivity": {"method": "Calculated by the Kubo–Greenwood formula, in r²SCAN without spin, by our plane-wave PAW DFT code, at 500 eV on a shifted 3×3×3 mesh. The formula's delta function is broadened to a half-width of 0.1 eV at 1/e of its height. The cells' conductivities are averaged over the axes and then over the cells. The structure is VASP's relaxed one, with no thermal motion, so the temperature enters only by the Fermi function. Spin–orbit coupling, localisation beyond the cell, and a real sample's impurities, voids and surfaces are left out.", "known_error": "It narrowly missed our bar on 93 measured amorphous metals with under 40% of Mn, Fe and Co. It was about 10% low on average, and the root-mean-square error of the logarithm was 26% (32% among films), against 53% for one constant. By a split made afterwards, the 71 that are based on transition metals give 21% against 28%, with 83% of clearly different pairs in the right order, where our bar is 85%. All ten that measure over 300 µΩ cm came out at 0.4 to 0.7 of that. Only one of the 93 held nitrogen, and none was a boride or phosphide of an early transition metal.", "numerical_tests": "In tests on other cells, a 4×4×4 mesh moved seven resistivities by −2 to +7%. In PBEsol, 200 atoms moved three glasses' by about 1%, and raised a better conductor's by 19%. Our own sum on VASP's matrix elements agreed within 3% in three cells, in r²SCAN and PBEsol.", "cautions": ["Some of these results are doubtful; see the notes after them."], "at_300_k_microohm_cm": 214.0, "its_standard_error_over_the_cells": 4.0, "by_cell_microohm_cm": {"1": 231.0, "2": 211.0, "3": 214.0, "4": 202.0, "5": 219.0, "6": 207.0}, "at_other_broadenings_microohm_cm": {"0.05 eV": 219.0, "0.2 eV": 206.0, "0.4 eV": 192.0}, "notes_on_the_results": {"cautions": ["In cells 4 and 5, Bragg reflections are stronger than in most of our glasses, and such partial order can lower the resistivity.", "In cells 1, 3, 4 and 5, the program found no broadening at which the conductivity is level at 300 K.", "The ten checked alloys that were calculated at over 200 µΩ cm came out at 0.5 to 1.4 of their measured values, and mostly too low."]}}, "thermal_conductivity": {"method": "The electrons' part is from the same Kubo–Greenwood sums, in r²SCAN without spin, by our plane-wave PAW DFT code. The vibrations' part is by the harmonic theory of Allen and Feldman, in r²SCAN without spin, by our plane-wave PAW DFT code. That relaxed the atoms of cells 1 and 2 again, and found the force constants by perturbation theory, at 500 eV and Γ with the levels smeared by 0.2 eV. They were interpolated to 4×4×4 wavevectors, and the theory's delta function was given a standard deviation of 0.7 to 0.76 meV. The structure is frozen at every temperature. Anharmonicity and the long free paths of sound waves are left out.", "known_error": "It failed our check on 17 totals from laboratories, with a root-mean-square error of the logarithm of 44%, against 42% for a guess from one resistivity for all. Without one paper's three Fe–Sn films, whose values are indirect, those are 27 and 39%. By a split made afterwards, the seven non-magnetic ones, all bulk glasses of Zr or Pd, give 9 and 15%, but are too few to judge by. The electrons' part has the resistivity's error. In five non-magnetic glasses the vibrations' part was 0.4 to 0.8 of what the measured total leaves after the Wiedemann–Franz law. Only room temperature was compared.", "cautions": ["Some of these results are doubtful; see the notes after them."], "total_at_300_k_w_per_m_k": 4.3, "electrons_part_at_300_k_w_per_m_k": 3.47, "their_lorenz_number_v2_per_k2": 2.47e-08, "vibrations_part_at_300_k_w_per_m_k": 0.83, "total_by_temperature_w_per_m_k": {"100 K": 1.71, "150 K": 2.43, "200 K": 3.07, "250 K": 3.69, "300 K": 4.3, "400 K": 5.52, "500 K": 6.75, "600 K": 7.99}, "notes_on_the_results": {"cautions": ["In cell 2, some interpolated modes away from Γ are imaginary, and are left out."]}}, "thermopower": {"method": "The same Kubo–Greenwood sums, in r²SCAN without spin, by our plane-wave PAW DFT code.", "known_error": "It isn't converged in the mesh or the broadening, and halving or doubling that flipped its sign in about a third of 270 alloys. In three papers' nine glasses, eight of them based on Ca or Ga, its sign was right, and its root-mean-square error was 4 µV/K, against 6 for guessing zero. It didn't follow their changes with composition.", "at_300_k_microvolt_per_k": 2.9, "its_standard_error_over_the_cells": 0.8, "at_other_broadenings_microvolt_per_k": {"0.05 eV": 3.1, "0.2 eV": 1.5}}, "density_of_states": {"method": "Our sums over the same levels, in r²SCAN without spin, by our plane-wave PAW DFT code, each broadened by exp(−x²/s²) with s = 0.15 eV, and counting both spins.", "known_error": "It wasn't checked against measurements. A measured Sommerfeld coefficient is larger than the bare one, by the electrons' coupling to vibrations and spins.", "at_the_fermi_level_per_ev_and_atom": 0.93, "bare_sommerfeld_coefficient_mj_per_k2_and_mole_of_atoms": 2.2, "by_depth_below_the_fermi_level_per_ev_and_atom": {"0.5 eV": 1.14, "1 eV": 1.13, "1.5 eV": 0.93, "2 eV": 0.76, "2.5 eV": 0.56, "3 eV": 0.43, "3.5 eV": 0.35, "4 eV": 0.28, "4.5 eV": 0.18, "5 eV": 0.17, "5.5 eV": 0.17, "6 eV": 0.18, "6.5 eV": 0.15, "7 eV": 0.12, "7.5 eV": 0.12, "8 eV": 0.09}}, "thermodynamics": {"method": "Our harmonic sums over the modes of cells 1 and 2, in r²SCAN without spin, by our plane-wave PAW DFT code, at constant volume and with no part for electrons or spins.", "known_error": "They weren't checked against measurements. They leave out anharmonicity, expansion, the glass transition and the configurational entropy.", "heat_capacity_j_per_g_k": {"100 K": 0.292, "150 K": 0.414, "200 K": 0.483, "250 K": 0.524, "300 K": 0.548, "400 K": 0.576, "500 K": 0.59, "600 K": 0.598}, "vibrational_entropy_at_300_k_j_per_k_and_mole_of_atoms": 26.7, "zero_point_energy_mev_per_atom": 43.1}, "notes_on_the_results": {"remarks": ["1 of the 6 melts showed Bragg peaks at first, and ended amorphous only when cooled again, faster."]}, "run_times": ["r²SCAN ground state and Kubo–Greenwood sums in our DFT code, 6 runs (97 to 103 atoms): 170 to 221 s each on 16 vCPUs (AMD EPYC).", "r²SCAN relaxation, perturbation theory and Allen–Feldman sums in our DFT code, 2 runs (97 to 103 atoms): 530 to 593 s each on 16 vCPUs (AMD EPYC)."]}